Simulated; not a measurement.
{"formula": "BaSiO3", "space_group": "P2_12_12_1", "property": "point defect", "of": {"defect": "As on Si's site"}, "method": {"name": "r²SCAN supercell at one k-point, searched from several starting structures in PBEsol, corrected for its size, and set against HSE06's band edges", "program": "VASP 6.6.1, with our DFT code for the band edges and the permittivity, and pydefect 0.10.1 for the correction"}, "notes": ["Charges from +1 to −3 were calculated, in a supercell of 80 atoms whose images lie 10.8 Å apart. There, at one mean-value k-point, away from Γ, VASP relaxed 31 defect structures with PBEsol, and then, with r²SCAN, the best at each charge that the defect held. A relaxation stops, often at its first step in the second functional, once it is predicted to gain under 4 meV more in the first or 8 meV in the second, and that gain is counted. One that runs out of steps may have up to 50 meV left. The size correction (after Kumagai and Oba) uses a static permittivity of 10.3 to 16.2 by axis.", "Only the nearest neighbours are listed, so longer bonds may be left out.", "The remaining notes are on the crystal's structure and ground state.", "A real form can lie above another if it is made at high pressure or temperature. DFT can also misrank two forms, as r²SCAN puts rutile above anatase, and hcp Co above bcc.", "The gap in r²SCAN is typically 20 to 30% too narrow, by our tests."], "caution": "Some of these results are doubtful; see the notes after them.", "values": {"stable_charges": null, "transition_levels": null, "formation_energy_with_fermi_level_at_valence_band_top_eV": null, "formation_energy_with_fermi_level_in_mid_gap_eV": null}, "structure": {"cell": {"a": 4.589, "b": 5.618, "c": 12.475}, "sites": [["Ba", "4a", 0.229, 0.1867, 0.1426], ["Si", "4a", 0.1759, 0.8004, 0.9266], ["O", "4a", 0.1771, 0.2794, 0.5434], ["O", "4a", 0.2408, 0.0762, 0.904], ["O", "4a", 0.2436, 0.6141, 0.8329]], "relaxed_in": "r²SCAN", "starting_structure": "a calculated one from the Materials Project"}, "ground_state": {"method": "r²SCAN", "program": "our DFT code", "energy_above_hull_meV_per_atom": 15, "magnetic_order": "none"}, "notes_on_the_results": {"notes": ["The band edges are HSE06's, by our DFT code, 6.4 eV apart. Aligned by the mean electrostatic potential, HSE06's valence-band top lies 0.80 eV below r²SCAN's, and its conduction-band bottom 0.27 eV above r²SCAN's, whose gap is 5.31 eV with the supercell's settings. Unless it is said below, a deep level stays put while those edges move, so its depth changes by that edge's shift.", "The defect's levels aren't settled, since at a charge of −3 a run didn't finish or didn't settle.", "The study goes on without counting those runs of the defect, so none of the numbers below is settled. As the Fermi level rises through the gap, the defect's charge goes from +1 to −1, then −3. (+1/−1) lies 3.60 eV above the valence-band top and 2.78 eV below the conduction-band bottom. It takes more than one electron at once (negative U), and there the charge 0 lies 0.47 eV higher. (−1/−3) lies 5.63 eV above the valence-band top and 0.75 eV below the conduction-band bottom. It takes more than one electron at once (negative U), and there the charge −2 lies 0.18 eV higher. A missing state could only deepen the donor level.", "At a charge of +1, it has 4 O at 1.66 to 1.73 Å, where Si had 4 O at 1.60 to 1.67 Å. At a charge of −1, it has 3 O at 1.74 to 1.89 Å, where Si had 4 O at 1.60 to 1.67 Å (of which 1 O is now 2.61 Å away), and lies 0.5 Å off the site, and one O atom has moved 1.2 Å off its site. At a charge of −3, it has 2 O at 1.83 Å, where Si had 4 O at 1.60 to 1.67 Å (of which 2 O are now 2.50 to 3.30 Å away), and lies 0.8 Å off the site, and one O atom has moved 1.7 Å off its site.", "Formation energy, not settled: 1.29 eV with the Fermi level in mid-gap (−1.90 eV at the valence-band top and −2.58 eV at the conduction-band bottom), under the conditions of growth that favour the defect most, with chemical potentials, counted from the elements at 0 K, of 0.00 eV for As and −4.37 eV for Si, in equilibrium with elemental As, solid Ba₂Si₃O₈ from the Materials Project and solid Ba₃(AsO₄)₂ from the Materials Project. Where the energy is below zero, the defect would form until it had moved the Fermi level.", "At a charge of 0 the defect can capture an electron from the conduction-band bottom, which frees 3.25 eV. Its luminescence isn't settled, since its levels aren't, so these numbers are only for information. The atoms then move, by 4.8 amu^½ Å in mass-weighted distance, and give 1.98 eV to phonons, so the emission peaks at 1.27 eV. Of that relaxation, 0.43 eV is the correction for the cell's size, mostly for the ions' polarisation beyond it. The motion and its forces are only those within the cell. By the forces that set off that motion, the phonons' mean energy is 61 meV, and so the Huang–Rhys factor is 32. That makes the band 0.82 eV wide at half its height in the cold, and 0.90 eV at 300 K. The two states' parabolas cross 0.20 eV up, which is the classical barrier to capture without light. Any error in HSE06's gap passes into these energies. This capture is at the level (0/−1), 3.13 eV above the valence-band top and 3.25 eV below the conduction-band bottom. That isn't among the levels above, since the state at a charge of 0 misses being stable by 0.47 eV where it comes nearest. In that state, with one unpaired electron and 84% of the atoms' spin on two O and one As, it has 4 O at 1.71 to 2.04 Å, where Si had 4 O at 1.60 to 1.67 Å, and one O atom has moved 0.9 Å off its site.", "At a charge of −3 at least one starting structure didn't settle, or rearranged the whole cell, and is left out.", "The remaining notes are on the crystal's structure and ground state.", "The crystal lies 15 meV per atom above another structure of this formula, one from the Materials Project in space group C2/c."], "on_the_method": {"known_error": "Twenty donors' levels were 0.15 eV from measured ones on average, but the seven deeper than 0.1 eV were 0.4 off and the worst 1.4; formation energies were 0.5 eV off for Schottky and Frenkel pairs, nearly all in halides, and a like calculation of neutral oxygen vacancies was 0.8 eV off."}}, "run_times": {"this_property": ["Our DFT code, r²SCAN single point (20 atoms, 32 k-points): 8 s on 4 vCPUs (AMD EPYC 9R45).", "Our DFT code, HSE06 single point with band energies (20 atoms, 18 k-points, bands at 7 k-points): 71 s on 16 vCPUs (AMD EPYC 9R45).", "Our DFT code, r²SCAN single point with band energies (20 atoms, 64 k-points, bands at 4 k-points): 16 s on 4 vCPUs (Intel Xeon 6975P-C).", "Our DFT code, r²SCAN DFPT Γ-point phonons, permittivity and Born charges with their ground state (20 atoms, 32 k-points, further k-points of its own for the field's response): 47 s on 16 vCPUs (AMD EPYC).", "pydefect, finite-size charge corrections, 33 runs: 2 s each on 4 vCPUs (Intel Xeon), summing to 66 s.", "Its runs, timed or not, include those on the perfect crystal, and any on an element, but not those behind its hull of competing phases."]}}